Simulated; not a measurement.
{"material": "amorphous Mg₂Ta₂O₇ on SiGe", "family": "amorphous insulators on silicon, germanium and other cubic channels", "design": {"channel": "SiGe", "host": "Mg", "guest": "Ta", "share": 0.5, "nitrogen": 0}, "what": "one cell of amorphous Mg₂Ta₂O₇", "formula": "Mg20Ta20O70", "method": "Quenched from the melt with the learned potential PET-MAD, which also gave the vibrations, and relaxed with its cell in r²SCAN (our DFT code). The gap with vibrations is from one snapshot, so its difference from the gap at rest is noisy. A gap is at Γ. It passes over one filled level for every 20 anions, and up to as many empty ones that are spread over fewer than ten atoms. The optical permittivity is from r²SCAN in VASP.", "check_against_measurements": {"summary": "This method failed its check, against internal photoemission from one group on 12 channels and photoemission from seven groups on silicon. Between channels, a change in the insulator's conduction edge over the channel's valence edge was 0.68 eV off (root mean square), where 0.5 was allowed and predicting no change gives 0.70. A change of insulator was 0.69 eV off for electrons, against 0.64, and 0.87 for holes, against 0.92. Without silica, both were about twice as far off as predicting no change. Against internal photoemission, the conduction edges of insulators other than silica lay 0.5 eV too low on silicon, on average, and 0.5 eV too high on germanium. Barriers for holes were 0.7 eV too high on average, and Al₂O₃'s and HfO₂'s on silicon 0.9 to 2.3 eV too high. Nine of the alloy channels weren't compared, SiGe among them. The channel's gap, which the barrier for electrons subtracts, is unchecked, as are the density, the permittivity and the bonds.", "properties": {}}, "caveats": ["By our own rule, a cell is partly crystallised if its cations' strongest Bragg peak is over half a perfect crystal's. Glassy ones have 0.15 to 0.4 of it, and some lie between.", "The hybrid's gaps of these glasses can miss those of real films by about 2 eV either way. Silica's is 9.9 eV against a measured 8.9 (Afanas'ev and Stesmans, 2000)."], "quench_ps": 14.7, "partly_crystallised": false, "density_g_cm3": 5.93, "optical_permittivity_zz": 3.498, "gap_ev": {"r2scan": 4.439, "hse06": 5.538, "dielectric_dependent_pbe0": 6.652, "dielectric_dependent_pbe0_with_vibrations": 6.301}, "cations": {"Mg": {"anions_around": 5.0, "median_bond_angstrom": 2.055}, "Ta": {"anions_around": 5.55, "median_bond_angstrom": 1.948}}, "largest_force_left_ev_angstrom": 0.042, "structure_from_learned_potential": {"lattice_angstrom": [[11.384, 0.0, 0.0], [0.0, 11.384, 0.0], [0.0, 0.0, 11.384]], "sites_fractional": [["Mg", 0.3479, 0.4528, 0.6337], ["O", 0.5572, 0.7461, 0.8268], ["O", 0.9221, 0.9405, 0.6793], ["Ta", 0.8397, 0.7375, 0.0853], ["O", 0.6046, 0.9592, 0.699], ["Ta", 0.499, 0.9088, 0.5843], ["O", 0.1645, 0.3073, 0.9533], ["O", 0.2708, 0.5169, 0.3348], ["Ta", 0.4327, 0.6513, 0.8574], ["O", 0.8098, 0.2309, 0.7384], ["O", 0.4446, 0.6246, 0.0177], ["O", 0.6498, 0.3939, 0.151], ["O", 0.1517, 0.3805, 0.4593], ["Ta", 0.9916, 0.5131, 0.7909], ["O", 0.7051, 0.3438, 0.5121], ["Mg", 0.6723, 0.6921, 0.4487], ["O", 0.3043, 0.1444, 0.082], ["Ta", 0.1824, 0.2555, 0.7755], ["O", 0.0717, 0.5567, 0.9312], ["O", 0.9648, 0.7816, 0.9996], ["Ta", 0.8938, 0.1748, 0.1583], ["O", 0.4298, 0.3335, 0.2047], ["O", 0.2391, 0.5752, 0.5906], ["Ta", 0.5776, 0.2537, 0.2179], ["O", 0.0122, 0.6766, 0.7478], ["Mg", 0.0524, 0.4346, 0.0538], ["O", 0.5529, 0.7569, 0.5806], ["Mg", 0.6838, 0.1113, 0.7085], ["O", 0.5481, 0.2172, 0.3715], ["Ta", 0.1692, 0.8566, 0.4506], ["O", 0.1318, 0.692, 0.3523], ["O", 0.8022, 0.5738, 0.3678], ["Ta", 0.2892, 0.312, 0.0664], ["Mg", 0.0637, 0.8539, 0.163], ["Ta", 0.2041, 0.6076, 0.2043], ["O", 0.045, 0.7797, 0.5313], ["Mg", 0.9375, 0.7049, 0.3922], ["Mg", 0.2966, 0.3379, 0.3543], ["O", 0.5381, 0.935, 0.4233], ["O", 0.1208, 0.0051, 0.107], ["O", 0.5142, 0.8867, 0.163], ["O", 0.2528, 0.483, 0.0996], ["Mg", 0.2696, 0.1055, 0.5374], ["O", 0.9314, 0.1461, 0.5027], ["O", 0.5654, 0.252, 0.7059], ["Ta", 0.8612, 0.1623, 0.8712], ["Mg", 0.6665, 0.9659, 0.1224], ["O", 0.1577, 0.9779, 0.5588], ["O", 0.1184, 0.9349, 0.3169], ["O", 0.7649, 0.2431, 0.9942], ["Mg", 0.3582, 0.779, 0.0738], ["Mg", 0.4227, 0.0249, 0.1047], ["O", 0.3419, 0.7247, 0.2363], ["Mg", 0.0226, 0.0711, 0.6358], ["O", 0.8198, 0.7643, 0.5115], ["O", 0.3363, 0.8364, 0.4531], ["Mg", 0.5076, 0.4705, 0.0723], ["O", 0.8977, 0.3548, 0.4103], ["O", 0.1812, 0.735, 0.0879], ["O", 0.437, 0.0995, 0.5636], ["O", 0.0489, 0.5392, 0.2029], ["Ta", 0.7941, 0.2135, 0.4449], ["Ta", 0.1498, 0.5429, 0.4624], ["O", 0.4114, 0.3475, 0.5107], ["O", 0.2928, 0.7355, 0.8506], ["O", 0.36, 0.9057, 0.6867], ["O", 0.5681, 0.1192, 0.1264], ["O", 0.7186, 0.8305, 0.0239], ["Ta", 0.9093, 0.7859, 0.6507], ["Mg", 0.1103, 0.7273, 0.9142], ["O", 0.1973, 0.2807, 0.2085], ["O", 0.8914, 0.4252, 0.9006], ["O", 0.6832, 0.1267, 0.5337], ["O", 0.1353, 0.8996, 0.8673], ["O", 0.2208, 0.1613, 0.3876], ["Ta", 0.4557, 0.8306, 0.3111], ["O", 0.9847, 0.5558, 0.4884], ["Mg", 0.6925, 0.8704, 0.8412], ["Mg", 0.5009, 0.3606, 0.8241], ["O", 0.8695, 0.4922, 0.6731], ["Mg", 0.0611, 0.2409, 0.4228], ["O", 0.3265, 0.3235, 0.7506], ["Mg", 0.8992, 0.4704, 0.2658], ["O", 0.0226, 0.1396, 0.8052], ["O", 0.8999, 0.3581, 0.1353], ["O", 0.6323, 0.452, 0.9251], ["O", 0.8061, 0.5736, 0.0794], ["Ta", 0.2002, 0.0934, 0.2283], ["O", 0.7803, 0.7499, 0.7526], ["O", 0.3329, 0.9971, 0.2511], ["Ta", 0.2903, 0.9333, 0.8337], ["O", 0.9055, 0.7783, 0.2302], ["O", 0.013, 0.1576, 0.2667], ["O", 0.4253, 0.3499, 0.9774], ["O", 0.1547, 0.1966, 0.6259], ["Ta", 0.5279, 0.2352, 0.5451], ["O", 0.0952, 0.3993, 0.7375], ["O", 0.974, 0.1624, 0.0136], ["Mg", 0.0975, 0.0571, 0.9471], ["O", 0.5633, 0.7154, 0.3259], ["O", 0.3812, 0.9199, 0.9699], ["Mg", 0.6441, 0.6622, 0.6941], ["O", 0.4563, 0.5242, 0.7547], ["O", 0.2537, 0.0971, 0.8364], ["O", 0.8195, 0.0317, 0.1506], ["Ta", 0.7653, 0.4142, 0.0117], ["O", 0.6788, 0.5619, 0.5629], ["O", 0.7552, 0.2124, 0.2785], ["Ta", 0.815, 0.4829, 0.5149], ["O", 0.766, 0.0316, 0.8604]]}, "structure_after_r2scan": {"lattice_angstrom": [[11.326, -0.064, -0.088], [-0.064, 11.238, 0.015], [-0.088, 0.015, 11.496]], "sites_fractional": [["Mg", 0.3541, 0.457, 0.6297], ["O", 0.5542, 0.7503, 0.8285], ["O", 0.9206, 0.9347, 0.6811], ["Ta", 0.839, 0.7409, 0.0827], ["O", 0.6048, 0.9593, 0.7009], ["Ta", 0.4979, 0.9089, 0.5855], ["O", 0.1688, 0.3053, 0.9478], ["O", 0.2729, 0.5182, 0.3352], ["Ta", 0.4314, 0.6522, 0.8579], ["O", 0.8132, 0.2345, 0.7321], ["O", 0.4459, 0.6263, 0.0176], ["O", 0.6546, 0.3952, 0.1488], ["O", 0.1507, 0.38, 0.4544], ["Ta", 0.9891, 0.5098, 0.7946], ["O", 0.7039, 0.3376, 0.5101], ["Mg", 0.6648, 0.6891, 0.4537], ["O", 0.3012, 0.1442, 0.0785], ["Ta", 0.1853, 0.257, 0.7731], ["O", 0.061, 0.5568, 0.9377], ["O", 0.9657, 0.7914, 0.0038], ["Ta", 0.8949, 0.1723, 0.1572], ["O", 0.4329, 0.3364, 0.1978], ["O", 0.2409, 0.5766, 0.5879], ["Ta", 0.5799, 0.2546, 0.2174], ["O", 0.0141, 0.6773, 0.7533], ["Mg", 0.054, 0.4354, 0.0615], ["O", 0.5502, 0.7544, 0.5821], ["Mg", 0.6876, 0.1121, 0.7066], ["O", 0.5491, 0.2198, 0.3695], ["Ta", 0.1676, 0.8575, 0.4528], ["O", 0.1334, 0.6942, 0.353], ["O", 0.7961, 0.5666, 0.368], ["Ta", 0.2918, 0.3138, 0.0638], ["Mg", 0.062, 0.8541, 0.165], ["Ta", 0.2041, 0.6093, 0.2064], ["O", 0.0425, 0.7773, 0.5309], ["Mg", 0.9308, 0.7049, 0.3922], ["Mg", 0.2949, 0.3388, 0.3541], ["O", 0.5412, 0.9354, 0.4262], ["O", 0.1167, 0.0074, 0.1107], ["O", 0.5117, 0.8861, 0.1629], ["O", 0.2449, 0.4824, 0.0998], ["Mg", 0.2698, 0.1087, 0.5408], ["O", 0.9291, 0.1349, 0.5024], ["O", 0.5677, 0.2544, 0.7032], ["Ta", 0.8644, 0.1734, 0.869], ["Mg", 0.6649, 0.9658, 0.1198], ["O", 0.1573, 0.9784, 0.5619], ["O", 0.1182, 0.9368, 0.319], ["O", 0.7621, 0.2386, 0.997], ["Mg", 0.3643, 0.7788, 0.0771], ["Mg", 0.4208, 0.0268, 0.1038], ["O", 0.3407, 0.7265, 0.239], ["Mg", 0.0217, 0.0678, 0.6399], ["O", 0.8167, 0.7571, 0.513], ["O", 0.3364, 0.8409, 0.4539], ["Mg", 0.5137, 0.4723, 0.0689], ["O", 0.8971, 0.3491, 0.4184], ["O", 0.1818, 0.7364, 0.0891], ["O", 0.4389, 0.0986, 0.5617], ["O", 0.0475, 0.5395, 0.2095], ["Ta", 0.7937, 0.2053, 0.4427], ["Ta", 0.1496, 0.5441, 0.4606], ["O", 0.4126, 0.3487, 0.5083], ["O", 0.2901, 0.7349, 0.8489], ["O", 0.3602, 0.9043, 0.6873], ["O", 0.5681, 0.12, 0.1254], ["O", 0.7162, 0.8326, 0.0201], ["Ta", 0.9071, 0.7788, 0.6525], ["Mg", 0.1067, 0.7295, 0.9173], ["O", 0.2005, 0.2791, 0.2067], ["O", 0.8922, 0.4049, 0.8966], ["O", 0.6815, 0.1221, 0.5332], ["O", 0.1348, 0.9034, 0.8689], ["O", 0.2222, 0.1612, 0.3893], ["Ta", 0.4561, 0.8348, 0.3132], ["O", 0.983, 0.5535, 0.4835], ["Mg", 0.6958, 0.871, 0.8379], ["Mg", 0.5024, 0.3619, 0.8217], ["O", 0.8688, 0.4999, 0.6728], ["Mg", 0.0612, 0.2344, 0.4315], ["O", 0.3296, 0.3275, 0.7464], ["Mg", 0.9039, 0.4628, 0.2761], ["O", 0.0254, 0.143, 0.8065], ["O", 0.9002, 0.3593, 0.138], ["O", 0.6339, 0.4529, 0.9238], ["O", 0.8114, 0.5755, 0.0632], ["Ta", 0.2009, 0.0954, 0.2298], ["O", 0.7765, 0.743, 0.7513], ["O", 0.336, 0.0008, 0.2517], ["Ta", 0.2905, 0.9324, 0.8327], ["O", 0.902, 0.7755, 0.2303], ["O", 0.0122, 0.1601, 0.2694], ["O", 0.4238, 0.3565, 0.9728], ["O", 0.1504, 0.2006, 0.6231], ["Ta", 0.5313, 0.2377, 0.5434], ["O", 0.0976, 0.404, 0.7392], ["O", 0.9754, 0.1663, 0.0145], ["Mg", 0.101, 0.0619, 0.9504], ["O", 0.5623, 0.717, 0.3264], ["O", 0.3809, 0.9211, 0.9697], ["Mg", 0.6345, 0.6519, 0.6968], ["O", 0.4647, 0.5295, 0.7507], ["O", 0.2587, 0.0997, 0.8303], ["O", 0.8211, 0.0262, 0.152], ["Ta", 0.7672, 0.4117, 0.0108], ["O", 0.6716, 0.5545, 0.563], ["O", 0.7566, 0.2101, 0.2759], ["Ta", 0.8107, 0.481, 0.5157], ["O", 0.7733, 0.0366, 0.8575]]}, "run_times": ["r²SCAN and HSE06 on the channel's crystal in our DFT code (8 atoms): 40 s on 16 vCPUs (AMD EPYC).", "melt, quench and vibrations of the glass with PET-MAD, 6 runs (110 atoms): 1,496 to 3,610 s each on 4 vCPUs (AMD EPYC).", "r²SCAN relaxation of the glass in our DFT code, 6 runs (110 atoms): 138 to 618 s each on 16 vCPUs (AMD EPYC, Intel Xeon).", "levels of the glass in our DFT code, once with HSE06 and twice with dielectric-dependent PBE0, 6 runs (110 atoms): 251 to 332 s each on 16 vCPUs (AMD EPYC).", "melt and quench of the insulator on the channel with PET-MAD, 10 runs (225 atoms): 567 to 3,404 s each on 16 vCPUs (AMD EPYC, Intel Xeon).", "r²SCAN relaxation of the stack in our DFT code, 10 runs (225 atoms): 135 to 508 s each on 16 vCPUs (AMD EPYC, Intel Xeon)."]}